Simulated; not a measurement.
{"material": "amorphous SiO₂/largely crystalline HfO₂ with an oxide layer of 75% Sn and 25% Lu", "family": "dipole layers between amorphous silica and largely crystalline hafnia", "design": {"dopant": "Lu", "codopant": "Sn", "share": 75}, "added_cations_1e14_per_cm2": {"Lu": 1.81, "Sn": 5.44}, "method": "Learned potentials made this structure. NEP89 quenched the two films, and PET-MAD relaxed them, and then, with every mass set to 25 u, melted the middle of the stack at 5000 K, held it at 3200 K for 4.5 ps, cooled it to 1400 K in 9 ps and then to 100 K, and relaxed it. r²SCAN at 500 eV (PAW, Γ point, dipole correction) then relaxed it for up to 12 steps, towards 0.12 eV/Å. Atoms tagged 0 stayed where the potentials put them, and those tagged 2 moved as one body. The undoped stacks' and crystalline oxides' values were calculated beforehand in the DFT code, with the same PAW files. A threshold shift is the vacuum step of a blank, which is the same stack with a layer of HfO₂, less this stack's.", "check_against_measurements": "This method missed its check: for six elements, differences between mean shifts were 0.32 V off, where 0.25 was allowed and predicting no change gives 0.44. That supports a large change's direction, and not its size. The other quantities are unchecked. No measured shift was compared for Lu. No measured shift was compared for Sn.", "limits": "There is no silicon channel, gate metal or fixed charge, and the layer was put at the interface by hand. The potentials have no explicit long-range electrostatics. PET-MAD's energies favour large dipoles more than r²SCAN's do, so it probably exaggerates differences between layers. The slab's free faces can set its gap. The melt's height is fixed by an assumed volume for each oxide, which the added thickness mostly repeats.", "note": "This is one small glass. Its step scatters from glass to glass by 0.6 to 1.2 V, depending on the layer, so only the mean of many is a prediction. A state's shares are as the DFT code divides it among the atoms, and another division would give other shares.", "zero_of_the_shifts": "The blank only adds HfO₂ to HfO₂, which should shift nothing, yet its vacuum step lies 0.26 ± 0.05 V from that of the stack with no layer, for an unknown cause. So the zero of these shifts is unsure by about that much, and those from the blank were mostly more negative than the measured ones. This layer's mean shift is negative from the blank and positive from the stack with no layer, so the calculation doesn't show which way it moves a threshold.", "threshold_shift_of_all_cells_V": {"mean": -0.09, "standard_error": 0.071, "cells": 122, "mean_from_the_stack_with_no_layer": 0.162}, "r2SCAN": {"vacuum_step_hafnia_less_silica_eV": -0.875, "slab_gap_eV": 2.866, "highest_filled_state_shares": {"O": 0.95, "Si": 0.0, "Hf": 0.05, "Sn": 0.0, "Lu": 0.0}, "lowest_empty_state_shares": {"O": 0.61, "Si": 0.01, "Hf": 0.08, "Sn": 0.29, "Lu": 0.01}, "threshold_shift_V": -0.713, "largest_force_left_eV_per_angstrom": 0.158, "dopants": {"Lu": {"effective_coordination_number": 5.27, "oxygen_bond_angstrom": 2.204, "share_of_its_oxygens_on_Si": 0.08, "share_of_its_oxygens_on_Hf": 1.0}, "Sn": {"effective_coordination_number": 4.62, "oxygen_bond_angstrom": 2.002, "share_of_its_oxygens_on_Si": 0.09, "share_of_its_oxygens_on_Hf": 0.87}}, "Si_O_Si_bridges": 45, "oxygens_on_one_Si": 6, "O_O_bonds": 0}, "structure_from_the_learned_potentials": {"cell_angstrom": [10.5, 10.5, 29.0], "elements": "O Si O O Si O O O O O O O Si Si O O Si Si O O Si O O O O O O Si Si O Si Si O Si Si Si O Si O O O Si Si O O O O O Si Si O O Si Si O O O O O O Si O O O O Si O O O O Si O O O O Hf O O Hf O O O O O O O Hf O O O O O O Hf O O O O Hf O O O Hf Hf O O Hf Hf O O O O O O O O Hf O Hf O Hf Hf O Hf O Hf O Hf O Hf Hf O Hf O O Hf O Hf Hf O O Hf O Hf O O O Sn Sn Lu O O O O O O O O O Sn O O Sn Lu Sn Sn O", "tags": "11101010001001110000010010011111101100010101111100010010000101001011001012222211221111222121212211221211112221111112122212222121211121212221121111111111111111111111111", "positions_angstrom": [[1.215, 3.27, 11.512], [1.502, 7.393, 11.416], [0.167, 1.091, 10.425], [10.174, 3.996, 5.08], [9.045, 1.838, 13.637], [6.128, 1.006, 5.558], [5.11, 2.053, 12.458], [4.032, 7.667, 8.182], [0.287, 7.834, 7.396], [8.171, 8.088, 7.746], [6.629, 10.335, 14.217], [9.475, 1.37, 5.472], [5.433, 10.312, 6.452], [3.026, 3.818, 9.233], [9.758, 8.379, 9.705], [8.758, 10.036, 11.357], [9.619, 8.668, 8.146], [2.504, 10.096, 6.714], [2.319, 4.42, 5.459], [2.261, 8.677, 5.912], [0.765, 8.012, 5.852], [6.864, 6.864, 9.822], [1.303, 0.606, 6.341], [10.314, 9.224, 5.241], [5.657, 7.776, 12.005], [5.412, 8.695, 6.135], [7.575, 3.194, 5.382], [0.898, 4.653, 10.71], [4.188, 8.445, 11.931], [4.189, 3.436, 10.288], [6.9, 6.892, 11.435], [9.049, 1.014, 10.765], [10.167, 4.28, 9.722], [4.936, 7.294, 6.877], [4.452, 1.977, 10.997], [1.543, 1.948, 10.57], [6.409, 2.52, 7.685], [6.594, 1.3, 8.746], [6.242, 6.45, 7.325], [5.511, 1.31, 9.965], [8.523, 5.543, 8.304], [9.43, 8.591, 11.27], [10.264, 0.127, 6.125], [8.069, 1.28, 9.479], [2.932, 1.272, 11.115], [4.091, 9.527, 13.108], [3.974, 0.958, 15.117], [6.704, 5.511, 12.248], [9.132, 2.937, 5.789], [0.816, 5.0, 5.712], [6.099, 10.469, 7.935], [1.882, 7.783, 9.875], [6.217, 2.586, 6.059], [9.75, 4.507, 8.178], [2.928, 7.412, 12.194], [9.269, 3.171, 7.393], [0.504, 5.069, 7.311], [4.152, 6.164, 6.001], [0.719, 6.55, 5.148], [4.026, 9.073, 10.437], [3.755, 4.588, 6.232], [1.985, 2.552, 9.11], [2.544, 9.824, 8.306], [3.454, 4.271, 7.795], [0.382, 8.45, 12.01], [7.463, 6.754, 8.317], [7.726, 2.282, 14.45], [8.711, 1.945, 12.038], [3.888, 0.28, 6.312], [4.923, 3.544, 5.733], [3.121, 8.573, 9.182], [9.679, 10.195, 7.588], [1.559, 4.104, 19.705], [2.776, 2.505, 21.9], [0.05, 2.497, 22.094], [4.18, 7.746, 22.39], [2.808, 0.748, 23.851], [8.06, 0.748, 23.851], [6.3, 5.503, 14.184], [1.5, 9.146, 19.103], [0.044, 5.993, 22.099], [8.054, 4.247, 23.865], [6.223, 1.542, 16.488], [6.562, 3.867, 19.758], [8.046, 4.803, 15.008], [10.225, 2.903, 13.872], [9.427, 4.244, 22.39], [2.804, 4.245, 23.86], [0.369, 0.742, 23.909], [3.677, 0.042, 17.627], [2.768, 5.991, 21.903], [6.797, 7.119, 19.606], [8.017, 5.991, 21.904], [10.265, 4.571, 18.589], [8.027, 2.507, 21.904], [0.051, 9.491, 22.091], [5.422, 8.99, 16.153], [3.716, 7.608, 20.284], [1.518, 2.496, 23.482], [8.057, 7.744, 23.855], [0.822, 6.395, 18.963], [5.616, 7.751, 23.92], [4.231, 4.797, 16.405], [0.336, 10.089, 15.439], [0.497, 5.629, 14.776], [8.747, 3.059, 18.009], [4.18, 4.248, 22.389], [6.769, 2.499, 23.487], [5.297, 9.496, 22.098], [6.934, 0.733, 19.318], [9.455, 0.963, 20.252], [3.85, 2.986, 17.875], [1.207, 1.386, 15.658], [4.068, 4.442, 20.272], [9.556, 8.326, 15.651], [0.366, 7.745, 23.915], [5.716, 5.513, 19.218], [5.62, 0.748, 23.912], [9.432, 7.742, 22.387], [5.613, 4.247, 23.918], [7.404, 9.066, 15.467], [4.186, 0.749, 22.386], [2.805, 7.744, 23.857], [6.764, 5.996, 23.49], [5.301, 2.5, 22.097], [7.947, 2.514, 19.781], [5.293, 5.999, 22.104], [3.418, 9.521, 19.636], [2.774, 9.495, 21.901], [2.565, 5.934, 19.779], [7.354, 9.012, 19.688], [0.687, 5.984, 11.592], [1.517, 9.492, 23.482], [3.784, 5.853, 18.135], [8.026, 9.495, 21.902], [2.999, 2.691, 19.739], [0.363, 4.243, 23.916], [9.437, 0.744, 22.384], [6.767, 9.496, 23.484], [7.521, 9.339, 17.51], [9.484, 0.345, 14.18], [1.513, 5.991, 23.486], [9.304, 8.598, 19.691], [5.766, 1.638, 14.282], [0.691, 3.739, 17.097], [9.339, 4.054, 20.29], [2.002, 9.027, 15.362], [0.287, 0.215, 19.098], [0.889, 3.707, 15.172], [7.36, 3.366, 16.457], [2.209, 5.057, 9.854], [9.301, 6.04, 17.377], [10.23, 10.12, 17.32], [5.32, 9.21, 19.081], [4.619, 6.171, 15.049], [8.356, 7.528, 11.845], [6.074, 4.924, 17.316], [7.384, 7.211, 14.751], [3.874, 0.864, 20.296], [3.869, 9.445, 15.042], [5.574, 3.725, 14.99], [1.675, 1.551, 18.656], [9.258, 6.319, 15.372], [10.237, 7.917, 18.006], [2.856, 1.713, 16.699], [5.766, 0.088, 17.706], [2.848, 3.553, 15.471]]}, "structure_after_r2SCAN": {"cell_angstrom": [10.5, 10.5, 29.0], "elements": "O Si O O Si O O O O O O O Si Si O O Si Si O O Si O O O O O O Si Si O Si Si O Si Si Si O Si O O O Si Si O O O O O Si Si O O Si Si O O O O O O Si O O O O Si O O O O Si O O O O Hf O O Hf O O O O O O O Hf O O O O O O Hf O O O O Hf O O O Hf Hf O O Hf Hf O O O O O O O O Hf O Hf O Hf Hf O Hf O Hf O Hf O Hf Hf O Hf O O Hf O Hf Hf O O Hf O Hf O O O Sn Sn Lu O O O O O O O O O Sn O O Sn Lu Sn Sn O", "tags": "11101010001001110000010010011111101100010101111100010010000101001011001012222211221111222121212211221211112221111112122212222121211121212221121111111111111111111111111", "positions_angstrom": [[1.267, 3.324, 11.498], [1.467, 7.473, 11.439], [0.168, 1.17, 10.424], [10.174, 3.996, 5.08], [9.006, 2.413, 13.422], [6.128, 1.006, 5.558], [5.106, 2.207, 12.399], [4.032, 7.667, 8.182], [0.287, 7.834, 7.396], [8.171, 8.088, 7.746], [6.62, 10.784, 14.304], [9.475, 1.37, 5.472], [5.433, 10.312, 6.452], [3.007, 3.858, 9.227], [9.731, 8.499, 9.721], [8.783, 10.222, 11.428], [9.619, 8.668, 8.146], [2.504, 10.096, 6.714], [2.319, 4.42, 5.459], [2.261, 8.677, 5.912], [0.765, 8.012, 5.852], [6.849, 6.936, 9.807], [1.303, 0.606, 6.341], [10.314, 9.224, 5.241], [5.601, 7.734, 12.08], [5.412, 8.695, 6.135], [7.575, 3.194, 5.382], [0.9, 4.707, 10.713], [4.165, 8.507, 11.97], [4.189, 3.478, 10.249], [6.91, 6.982, 11.41], [9.047, 1.163, 10.736], [10.178, 4.307, 9.723], [4.936, 7.294, 6.877], [4.451, 2.029, 10.955], [1.555, 1.996, 10.559], [6.409, 2.52, 7.685], [6.594, 1.3, 8.746], [6.242, 6.45, 7.325], [5.518, 1.323, 9.965], [8.523, 5.543, 8.304], [9.41, 8.758, 11.276], [10.264, 0.127, 6.125], [8.081, 1.287, 9.422], [2.945, 1.306, 11.088], [4.141, 9.663, 13.08], [3.864, 1.451, 14.95], [6.824, 5.599, 12.224], [9.132, 2.937, 5.789], [0.816, 5.0, 5.712], [6.099, 10.469, 7.935], [1.877, 7.826, 9.896], [6.217, 2.586, 6.059], [9.75, 4.507, 8.178], [2.873, 7.531, 12.251], [9.269, 3.171, 7.393], [0.504, 5.069, 7.311], [4.152, 6.164, 6.001], [0.719, 6.55, 5.148], [4.059, 9.062, 10.442], [3.755, 4.588, 6.232], [1.974, 2.592, 9.096], [2.544, 9.824, 8.306], [3.454, 4.271, 7.795], [0.354, 8.545, 12.005], [7.463, 6.754, 8.317], [7.694, 2.779, 14.301], [8.665, 2.296, 11.825], [3.888, 0.28, 6.312], [4.923, 3.544, 5.733], [3.131, 8.581, 9.19], [9.679, 10.195, 7.588], [1.347, 4.81, 19.552], [2.501, 3.221, 21.77], [-0.224, 3.212, 21.965], [3.906, 8.462, 22.26], [2.534, 1.464, 23.721], [7.785, 1.464, 23.721], [6.222, 5.951, 14.085], [1.087, 10.046, 18.98], [-0.231, 6.709, 21.969], [7.779, 4.963, 23.736], [6.11, 2.056, 16.424], [6.3, 4.42, 19.485], [7.97, 5.319, 15.001], [10.09, 3.592, 13.606], [9.152, 4.959, 22.26], [2.529, 4.961, 23.73], [0.095, 1.457, 23.78], [3.466, 0.691, 17.51], [2.493, 6.706, 21.773], [6.356, 7.73, 19.536], [7.743, 6.707, 21.775], [10.067, 5.282, 18.488], [7.752, 3.223, 21.774], [-0.224, 10.207, 21.961], [5.182, 9.494, 16.182], [3.328, 8.352, 20.128], [1.243, 3.212, 23.352], [7.782, 8.46, 23.726], [0.635, 7.145, 18.779], [5.341, 8.467, 23.79], [4.057, 5.397, 16.241], [0.149, 10.682, 15.324], [0.33, 6.262, 14.63], [8.662, 3.568, 17.93], [3.905, 4.963, 22.26], [6.494, 3.215, 23.357], [5.022, 10.212, 21.968], [6.724, 1.372, 19.267], [9.258, 1.62, 20.11], [3.736, 3.618, 17.699], [1.023, 1.996, 15.593], [3.855, 5.15, 20.124], [9.355, 8.937, 15.624], [0.091, 8.46, 23.785], [5.464, 6.095, 19.006], [5.345, 1.463, 23.782], [9.157, 8.458, 22.257], [5.338, 4.963, 23.789], [7.157, 9.465, 15.582], [3.911, 1.465, 22.256], [2.53, 8.46, 23.727], [6.489, 6.712, 23.36], [5.026, 3.216, 21.967], [7.738, 3.157, 19.687], [5.019, 6.715, 21.974], [3.048, 10.248, 19.516], [2.5, 10.21, 21.772], [2.338, 6.65, 19.621], [7.026, 9.569, 19.733], [0.689, 6.041, 11.593], [1.242, 10.207, 23.352], [3.573, 6.468, 17.948], [7.752, 10.21, 21.773], [2.828, 3.419, 19.578], [0.088, 4.959, 23.786], [9.162, 1.459, 22.255], [6.492, 10.212, 23.354], [7.333, 9.795, 17.624], [9.596, 0.97, 13.898], [1.238, 6.707, 23.356], [8.887, 8.844, 19.918], [5.757, 2.098, 14.24], [0.38, 4.531, 16.888], [9.069, 4.773, 20.148], [1.832, 9.66, 15.259], [0.033, 1.228, 18.735], [0.694, 4.319, 15.004], [7.233, 3.909, 16.409], [2.205, 5.108, 9.843], [9.019, 6.741, 17.35], [9.824, 10.863, 17.155], [5.011, 9.914, 19.098], [4.495, 6.679, 14.841], [8.299, 7.726, 11.832], [5.909, 5.547, 17.105], [7.239, 7.685, 14.711], [3.571, 1.58, 20.159], [3.716, 9.942, 14.955], [5.465, 4.194, 14.877], [1.52, 2.4, 18.375], [9.128, 6.902, 15.342], [9.824, 8.674, 18.098], [2.756, 2.328, 16.491], [5.565, 0.701, 17.714], [2.658, 4.135, 15.31]]}, "run_times": ["melt and quench of 2 cells with the learned potential PET-MAD, 64 runs (167 atoms): 2,305 to 6,877 s each on 4 vCPUs (AMD EPYC, Intel Xeon).", "r²SCAN relaxation, 128 runs (167 atoms): 154 to 1,148 s each on 16 vCPUs (AMD EPYC, Intel Xeon).", "HSE06 single point, 4 runs (167 atoms): 559 to 958 s each on 16 vCPUs (AMD EPYC, Intel Xeon)."]}